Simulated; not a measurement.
{"subject": "A step of wet etching: the Si–Si bond of SiH₂(SiH₃)–SiH₃, attacked in water by water, with 3 further water molecules", "context": "The cluster is a free molecule that stands for one site of silicon, with no lattice to hold it. The etchant is met in rinses and every aqueous bath. Clusters and etchants are crossed systematically, so this needn't be a workable etch, and one step's rate isn't a film's etch rate.", "cluster_smiles": "[SiH3][SiH2:1][SiH3:2]", "etchant_smiles": "[OH2:3]", "numbered_atoms": "1 is the centre, 2 leaves it, and 3 or an atom like it attacks. Protons on N, O, S and halogens are free to move, so the names are of the starting forms.", "total_charge": 0, "method": {"search": "A learned potential (OrbMol-v2), with a correction for the solvent that we fitted to DFT, searched at random for the complexes, intermediates and saddles, with protons passing directly or by way of the other molecules. It kept only paths on which the named etchant breaks the named bond, though a water may bind the centre too, and which leave the cluster's other bonds whole. So an attack by another of the molecules, on another bond or on a capping group may be faster. Most of that search ran on a quicker network that we taught to copy the potential, which then refined the lowest. All structures are closed shells, so no path by way of radicals, or of the solid's own electrons and holes, was searched.", "structures_and_vibrations": "B3LYP-D4 in PySCF, in a C-PCM continuum of water with SMD's radii (but at least 2 Å for metals), then converged the lowest candidates, followed each saddle downhill to both its ends by relaxations in short steps, and gave the vibrations, by differences of its forces. Its basis is def2-SVP on H to F, and def2-TZVP on heavier atoms without the main groups' f functions, with diffuse functions on N, chalcogens and halogens. Every structure, vibration and energy here is from DFT or beyond. ", "energies": "Final energies are single points by PySCF, in the def2-TZVPD basis with density fitting, in SMD's continuum of water at 25 °C, with SMD18's radii for Br and I and at least 2 Å for each metal. Elements past Kr have def2's scalar-relativistic core potentials, and there is no other relativity, no spin–orbit coupling and no counterpoise correction. The second continuum is C-PCM, with 1.2 times the van der Waals radii (1.32 Å for H, and at least 2.4 Å for metals) and no surface tensions. The values in a vacuum are on the same structures. There most ions with two or more negative charges don't bind their last electrons, which only the basis holds in. CCSD(T) is a composite estimate of its basis limit in a vacuum, with ωB97M-V's solvation energy added: Hartree–Fock in quadruple zeta, MP2's correlation extrapolated from triple and quadruple zeta (both by PySCF), and Psi4's DLPNO-CCSD(T) less its local MP2 in triple zeta, with its normal cut-offs, but for a tight one on pairs and looser ones on triples. The bases are jun-cc-pV(n+d)Z for H, B to F and Al to Cl, cc-pwCVnZ for the d block, and aug-cc-pwCVnZ less its highest diffuse shell for the heavier p block, with core potentials from Cu on. The d block's outer cores and the heavier p block's d shells are correlated, and other cores are frozen. On 14 small reactions of ours, the local approximation was 0.014 eV (0.6% of their mean size) from canonical CCSD(T) on average, and at most 0.04 eV (3%), and bound every complex a little too weakly.", "charges_and_bond_orders": "Charges, Wiberg's bond orders (both in intrinsic atomic orbitals) and frontier levels are ωB97M-V's in SMD. Atoms are numbered by their lines in that point's own structure, and angles are in degrees.", "free_energies": "A free energy adds to each method's energy the zero-point and thermal terms of a rigid rotor and harmonic oscillator, with Grimme's free-rotor entropy for soft modes, at 1 mol/L. Each state is the lowest arrangement that was found for it, with no symmetry number or entropy of conformers, so values are for one bond. Changes of conformer and of hydrogen bonds, the moves of protons away from an intermediate's centre or within the reactants' and products' complexes, and a metal's uptake of water are all taken to be fast.", "barriers_and_rates": "The barrier is the largest rise in free energy along the path, from the separate reactants, their complex, or any intermediate that is reached before that rise's top. B3LYP-D4, with estimated thermal terms, judges which minima off the path are so reached. But where such a minimum seemed deep enough to raise the barrier, and its way in lay within about 30 kJ/mol of that top, ωB97M-V at 25 °C settles it for all methods. Every method's barrier is along the path that is lowest by ωB97M-V, which needn't be its own lowest. Rates are Eyring's, with no tunnelling or recrossing. The continuum is that of pure water at 25 °C at every temperature, which is a rough stand-in for a hot or concentrated bath, and its own entropy is counted in the energy. Bringing molecules together costs a gas's entropy here, so a barrier from the separate reactants probably grows too fast with temperature, by roughly 15 kJ/mol in 100 K, and these rates give no reliable activation energy."}, "known_errors": "These calculations missed their check against measurements, in every method. On 31 measured rates of molecules in water, ωB97M-V's barriers are 13 kJ/mol (17%) off on average, which is over a hundredfold in rate. It orders 49 of 53 clearly different pairs of molecules' rates rightly, but its differences are about as far off as the measured ones are large. Against 19 etch rates of Si, Ge and their compounds, each taken as one site's barrier, it's 27 kJ/mol (30%) off, and orders only 16 of 21 clear pairs rightly, so it doesn't predict selectivities. Its 22 activation energies are 30 kJ/mol (51%) too low on average. No molecule tested an oxidation, fluoride's attack on Si, or any bond of Si or Ge but Si–O, and nothing tested HfO₂, ZrO₂, a low-k film or any III–V compound but AlN. For Si–Si and Si–H bonds, ωB97M-V's barriers are 4 kJ/mol (5%) off on average against five etch rates of silicon, in baths with no oxidant. In our own tests, three new searches in place of the one, with an earlier and less thorough way of following them up, moved 102 barriers by 4 kJ/mol (6%) on average, 13 of them by over 10, and by at most 26. Converging and vibrating the structures again in a triple-zeta basis on every atom moved 21 smaller cases' barriers by 1.2 kJ/mol (1.4%) on average, and by at most 4. The forces leave out the grid's response. Adding it, on a finer grid, moved 34 structures' free energies by 0.3 kJ/mol on average (0.4% of a typical barrier), and by at most 3.", "separate_reactants": {"about": "The zero of every level is the cluster alone at 1 mol/L, and the etchant together with its waters at 13.8 mol/L, which is pure water's 55.3 shared among such clusters, each in the continuum.", "cluster": {"centre": "Si2", "centre's_charge": 0.2, "centre's_neighbours": [{"atoms": "Si2–Si3", "group": "SiH₃, which leaves", "length_ang": 2.348, "bond_order": 1.01, "charge": 0.4}, {"atoms": "Si2–Si1", "group": "SiH₃", "length_ang": 2.347, "bond_order": 1.01, "charge": 0.4, "angle_from_the_leaving_atom": 111}, {"atoms": "Si2–H7", "group": "H", "length_ang": 1.489, "bond_order": 0.96, "charge": -0.11, "angle_from_the_leaving_atom": 110}, {"atoms": "Si2–H8", "group": "H", "length_ang": 1.489, "bond_order": 0.96, "charge": -0.11, "angle_from_the_leaving_atom": 110}], "highest_filled_eV": -9.796, "lowest_empty_eV": 1.121}, "etchant_with_its_waters": {"molecules": "4 H₂O", "highest_filled_eV": -11.552}}, "mechanism": "direct: no adduct of the new group was found to lie on the path", "lowest_path_found": [{"point": "the reactants' complex", "molecules": "Si₃H₈ + 4 H₂O", "free_energy_at_25_C_kJ_per_mol": {"ωB97M-V": 19.4, "PBE0-D3(BJ)": 18.5, "r²SCAN-D4": 18.9, "LC-ωPBE-D3(BJ)": 18.1, "CCSD(T)": 21.8, "ωB97M-V in C-PCM": 26.1}, "energy_without_thermal_terms_by_ωB97M-V_kJ_per_mol": -18.6, "centre": "Si2", "centre's_charge": 0.19, "centre's_neighbours": [{"atoms": "Si2–Si3", "group": "SiH₃, which leaves", "length_ang": 2.348, "bond_order": 1.01, "charge": 0.39}, {"atoms": "Si2–Si1", "group": "SiH₃", "length_ang": 2.348, "bond_order": 1.01, "charge": 0.4, "angle_from_the_leaving_atom": 110}, {"atoms": "Si2–H11", "group": "H", "length_ang": 1.485, "bond_order": 0.96, "charge": -0.11, "angle_from_the_leaving_atom": 110}, {"atoms": "Si2–H12", "group": "H", "length_ang": 1.49, "bond_order": 0.96, "charge": -0.11, "angle_from_the_leaving_atom": 109}]}, {"point": "saddle 1", "what": "Between the two ends of its descents, Si2–O6 forms, Si2–Si3 breaks, H17 moves from O7 to O4, H18 moves from O5 to Si3, H22 moves from O6 to O7 and H23 moves from O4 to O5.", "unstable_mode_per_cm": "575i", "that_mode_mostly_changes": ["O4–H23", "O5–H23"], "free_energy_at_25_C_kJ_per_mol": {"ωB97M-V": 130.7, "PBE0-D3(BJ)": 128.6, "r²SCAN-D4": 124.9, "LC-ωPBE-D3(BJ)": 140.4, "CCSD(T)": 151.0, "ωB97M-V in C-PCM": 142.5}, "energy_without_thermal_terms_by_ωB97M-V_kJ_per_mol": 96.7, "centre": "Si2", "centre's_charge": 0.8, "centre's_neighbours": [{"atoms": "Si2–Si3", "group": "SiH₃, which leaves", "length_ang": 3.484, "bond_order": 0.11, "charge": -0.22}, {"atoms": "Si2–Si1", "group": "SiH₃", "length_ang": 2.348, "bond_order": 0.97, "charge": 0.33, "angle_from_the_leaving_atom": 70}, {"atoms": "Si2–O6", "group": "OH", "length_ang": 1.699, "bond_order": 0.67, "charge": -0.89, "hydrogen_bonds_accepted": 1, "angle_from_the_leaving_atom": 175}, {"atoms": "Si2–H11", "group": "H", "length_ang": 1.485, "bond_order": 0.92, "charge": -0.16, "angle_from_the_leaving_atom": 76}, {"atoms": "Si2–H12", "group": "H", "length_ang": 1.474, "bond_order": 0.93, "charge": -0.15, "angle_from_the_leaving_atom": 76}], "other_changing_bonds": [{"atoms": "Si3–H18", "length_ang": 2.238, "bond_order": 0.2}, {"atoms": "O4–H23", "length_ang": 1.215, "bond_order": 0.41}, {"atoms": "O5–H18", "length_ang": 1.034, "bond_order": 0.66}, {"atoms": "O5–H23", "length_ang": 1.204, "bond_order": 0.42}, {"atoms": "O7–H17", "length_ang": 1.611, "bond_order": 0.15}]}, {"point": "the products' complex", "molecules": "Si₂H₆O + SiH₄ + 3 H₂O", "free_energy_at_25_C_kJ_per_mol": {"ωB97M-V": -45.0, "PBE0-D3(BJ)": -26.1, "r²SCAN-D4": -37.6, "LC-ωPBE-D3(BJ)": -34.7, "CCSD(T)": -37.1, "ωB97M-V in C-PCM": -43.4}, "energy_without_thermal_terms_by_ωB97M-V_kJ_per_mol": -79.6, "centre": "Si2", "centre's_charge": 0.86, "centre's_neighbours": [{"atoms": "Si2–Si3", "group": "SiH₄, which leaves", "length_ang": 4.341, "bond_order": 0, "charge": 0.56}, {"atoms": "Si2–Si1", "group": "SiH₃", "length_ang": 2.355, "bond_order": 0.97, "charge": 0.34}, {"atoms": "Si2–O7", "group": "OH", "length_ang": 1.659, "bond_order": 0.75, "charge": -0.9, "hydrogen_bonds_accepted": 1}, {"atoms": "Si2–H11", "group": "H", "length_ang": 1.49, "bond_order": 0.9, "charge": -0.17}, {"atoms": "Si2–H12", "group": "H", "length_ang": 1.484, "bond_order": 0.93, "charge": -0.16}]}], "barrier": {"at_25_C_kJ_per_mol": {"ωB97M-V": 130.7, "PBE0-D3(BJ)": 128.6, "r²SCAN-D4": 124.9, "LC-ωPBE-D3(BJ)": 140.4, "CCSD(T)": 151.0, "ωB97M-V in C-PCM": 142.5}, "range_over_the_methods_kJ_per_mol": 26.1, "that_range_as_percent_of_ωB97M-V's_barrier": 20, "by_ωB97M-V_it_runs": "from the separate reactants to saddle 1", "its_parts_by_ωB97M-V_kJ_per_mol": {"energy_in_a_vacuum": 163.9, "the_continuum": -67.2, "zero_point_energy": -8.1, "thermal_enthalpy": -0.9, "minus_T_times_entropy": 43.0}, "the_same_rise_by_the_structures'_B3LYP-D4_kJ_per_mol": 144.8}, "rates": [{"celsius": 25, "barrier_by_ωB97M-V_kJ_per_mol": 130.7, "log10_of_the_rate_per_second_in_pure_water": {"ωB97M-V": -10.1, "PBE0-D3(BJ)": -9.7, "r²SCAN-D4": -9.1, "LC-ωPBE-D3(BJ)": -11.8, "CCSD(T)": -13.7, "ωB97M-V in C-PCM": -12.2}}, {"celsius": 80, "barrier_by_ωB97M-V_kJ_per_mol": 139.1, "log10_of_the_rate_per_second_in_pure_water": {"ωB97M-V": -7.7, "PBE0-D3(BJ)": -7.4, "r²SCAN-D4": -6.8, "LC-ωPBE-D3(BJ)": -9.1, "CCSD(T)": -10.7, "ωB97M-V in C-PCM": -9.4}}, {"celsius": 160, "barrier_by_ωB97M-V_kJ_per_mol": 151.3, "log10_of_the_rate_per_second_in_pure_water": {"ωB97M-V": -5.3, "PBE0-D3(BJ)": -5.0, "r²SCAN-D4": -4.6, "LC-ωPBE-D3(BJ)": -6.4, "CCSD(T)": -7.7, "ωB97M-V in C-PCM": -6.7}}], "another_path": {"mechanism": "direct: no adduct of the new group was found to lie on the path", "points": ["the reactants' complex", {"point": "saddle 2", "what": "Between the two ends of its descents, Si2–O6 forms, Si2–Si3 breaks, H17 moves from O4 to O7 and H23 moves from O6 to O4.", "unstable_mode_per_cm": "58i", "that_mode_mostly_changes": ["Si2–Si3"], "free_energy_at_25_C_kJ_per_mol": {"ωB97M-V": 137.2, "PBE0-D3(BJ)": 137.6, "r²SCAN-D4": 134.7, "LC-ωPBE-D3(BJ)": 149.0, "CCSD(T)": 156.6, "ωB97M-V in C-PCM": 150.4}, "energy_without_thermal_terms_by_ωB97M-V_kJ_per_mol": 96.6, "centre": "Si2", "centre's_charge": 0.83, "centre's_neighbours": [{"atoms": "Si2–Si3", "group": "SiH₃, which leaves", "length_ang": 3.698, "bond_order": 0.04, "charge": -0.27}, {"atoms": "Si2–Si1", "group": "SiH₃", "length_ang": 2.351, "bond_order": 0.97, "charge": 0.33, "angle_from_the_leaving_atom": 69}, {"atoms": "Si2–O6", "group": "OH", "length_ang": 1.691, "bond_order": 0.7, "charge": -0.88, "hydrogen_bonds_accepted": 1, "angle_from_the_leaving_atom": 164}, {"atoms": "Si2–H11", "group": "H", "length_ang": 1.486, "bond_order": 0.92, "charge": -0.16, "angle_from_the_leaving_atom": 86}, {"atoms": "Si2–H12", "group": "H", "length_ang": 1.475, "bond_order": 0.93, "charge": -0.15, "angle_from_the_leaving_atom": 66}], "other_changing_bonds": [{"atoms": "O4–H17", "length_ang": 1.488, "bond_order": 0.21}, {"atoms": "O7–H17", "length_ang": 1.043, "bond_order": 0.62}]}, {"point": "intermediate 1", "what": "an intermediate with the bond broken and a new group on the centre", "molecules": "Si₂H₆O + SiH₃⁻ + H₃O⁺ + 2 H₂O", "free_energy_at_25_C_kJ_per_mol": {"ωB97M-V": 122.7, "PBE0-D3(BJ)": 120.2, "r²SCAN-D4": 116.3, "LC-ωPBE-D3(BJ)": 135.5, "CCSD(T)": 137.5, "ωB97M-V in C-PCM": 135.6}, "energy_without_thermal_terms_by_ωB97M-V_kJ_per_mol": 86.2, "centre": "Si2", "centre's_charge": 0.83, "centre's_neighbours": [{"atoms": "Si2–Si3", "group": "SiH₃, which leaves", "length_ang": 4.056, "bond_order": 0.03, "charge": -0.22}, {"atoms": "Si2–Si1", "group": "SiH₃", "length_ang": 2.352, "bond_order": 0.97, "charge": 0.33, "angle_from_the_leaving_atom": 77}, {"atoms": "Si2–O6", "group": "OH", "length_ang": 1.676, "bond_order": 0.72, "charge": -0.89, "hydrogen_bonds_accepted": 1, "angle_from_the_leaving_atom": 48}, {"atoms": "Si2–H11", "group": "H", "length_ang": 1.484, "bond_order": 0.94, "charge": -0.15, "angle_from_the_leaving_atom": 153}, {"atoms": "Si2–H12", "group": "H", "length_ang": 1.487, "bond_order": 0.92, "charge": -0.16, "angle_from_the_leaving_atom": 92}], "imaginary_modes_counted_as_real_per_cm": ["85i"]}, {"point": "saddle 3", "what": "Between the two ends of its descents, H19 moves from O6 to Si3 and H20 moves from O5 to O6.", "unstable_mode_per_cm": "560i", "that_mode_mostly_changes": ["Si3–H19", "O6–H19"], "free_energy_at_25_C_kJ_per_mol": {"ωB97M-V": 117.3, "PBE0-D3(BJ)": 112.2, "r²SCAN-D4": 105.2, "LC-ωPBE-D3(BJ)": 127.9, "CCSD(T)": 130.6, "ωB97M-V in C-PCM": 127.5}, "energy_without_thermal_terms_by_ωB97M-V_kJ_per_mol": 90.5, "note": "By ωB97M-V, with the thermal terms, it lies under a neighbouring minimum, and so is no barrier from that side.", "centre": "Si2", "centre's_charge": 0.84, "centre's_neighbours": [{"atoms": "Si2–Si3", "group": "SiH₃, which leaves", "length_ang": 4.116, "bond_order": 0, "charge": -0.09}, {"atoms": "Si2–Si1", "group": "SiH₃", "length_ang": 2.354, "bond_order": 0.97, "charge": 0.34, "angle_from_the_leaving_atom": 70}, {"atoms": "Si2–O6", "group": "OH", "length_ang": 1.66, "bond_order": 0.76, "charge": -0.91, "hydrogen_bonds_accepted": 1, "angle_from_the_leaving_atom": 42}, {"atoms": "Si2–H11", "group": "H", "length_ang": 1.491, "bond_order": 0.91, "charge": -0.17, "angle_from_the_leaving_atom": 127}, {"atoms": "Si2–H12", "group": "H", "length_ang": 1.489, "bond_order": 0.91, "charge": -0.17, "angle_from_the_leaving_atom": 123}], "other_changing_bonds": [{"atoms": "Si3–H19", "length_ang": 1.956, "bond_order": 0.41}, {"atoms": "O5–H20", "length_ang": 1.05, "bond_order": 0.61}, {"atoms": "O6–H19", "length_ang": 1.136, "bond_order": 0.49}, {"atoms": "O6–H20", "length_ang": 1.462, "bond_order": 0.22}]}, "the products' complex"], "barrier_at_25_C_kJ_per_mol": {"ωB97M-V": 137.2, "PBE0-D3(BJ)": 137.6, "r²SCAN-D4": 134.7, "LC-ωPBE-D3(BJ)": 149.0, "CCSD(T)": 156.6, "ωB97M-V in C-PCM": 150.4}}, "net_reaction": {"about": "That bond's reaction with the neutral reagent, between separate molecules in the continuum with no explicit water, each at 1 mol/L but for water, which is pure. Against eight measured equilibria, ωB97M-V's net reactions are 28 kJ/mol (109%) too favourable for the four in which HF replaces a borate's OH, and 6 (47%) off on average for the rest.", "smiles": "O + [SiH3][SiH2][SiH3] >> O[SiH2][SiH3] + [SiH4]", "free_energy_at_25_C_kJ_per_mol": {"ωB97M-V": -72.9, "PBE0-D3(BJ)": -51.1, "r²SCAN-D4": -63.9, "LC-ωPBE-D3(BJ)": -58.8, "CCSD(T)": -66.5, "ωB97M-V in C-PCM": -77.0}, "energy_without_thermal_terms_by_ωB97M-V_kJ_per_mol": -57.0}, "other_saddles_or_held_points": {"about": "These are the structures' own B3LYP-D4 energies, with no thermal terms, above the reactants' complex. None is on the paths above.", "list": [{"between": ["the reactants' complex", "an adduct"], "is_a_saddle": true, "energy_kJ_per_mol": 100.2, "changing_bonds_ang": ["Si–O 1.98", "O–H 1.10", "O–H 1.55", "O–H 1.35", "O–H 1.03"]}, {"between": ["intermediate 1", "an adduct"], "is_a_saddle": true, "energy_kJ_per_mol": 128.0, "changing_bonds_ang": ["Si–Si 2.96"]}, {"between": ["the products' complex", "an adduct"], "is_a_saddle": true, "energy_kJ_per_mol": 131.7, "changing_bonds_ang": ["Si–Si 2.86", "O–H 1.06", "O–H 1.45"]}]}, "starts_in_the_search": 8238, "series": ["Si–SiH₃, with H or SiH₃ on the centre, in which what changes is the number of SiH₃ groups on the centre", "Si(SiH₃)–SiH₃, with H or OH on the centre, in which what changes is the number of OH groups on the centre", "Si(SiH₃)–SiH₃, with H or F on the centre, in which what changes is the number of F groups on the centre", "MH₂ with two M′H₃ groups, one of which leaves, in which what changes is the elements M and M′", "SiH₂(SiH₃)–SiH₃ with each etchant"], "structures_ang": {"the separate cluster": ["Si 0.111 -1.782 0.814", "Si -0.860 0.305 0.353", "Si 0.521 1.559 -1.073", "H 0.327 -2.533 -0.451", "H 1.427 -1.596 1.481", "H -0.759 -2.597 1.703", "H -2.189 0.105 -0.289", "H -1.071 1.049 1.626", "H -0.070 2.893 -1.359", "H 0.709 0.839 -2.360", "H 1.854 1.757 -0.445"], "the reactants' complex": ["Si -2.499 1.152 -0.641", "Si -1.125 -0.604 -1.376", "Si 0.551 0.211 -2.803", "O 0.831 -2.088 2.300", "O -0.635 0.226 2.517", "O 1.254 1.542 1.027", "O 2.600 -0.819 0.614", "H -3.485 0.686 0.369", "H -1.682 2.239 -0.043", "H -3.244 1.713 -1.799", "H -0.508 -1.300 -0.218", "H -1.956 -1.595 -2.115", "H -0.056 0.739 -4.054", "H 1.294 1.315 -2.141", "H 1.521 -0.858 -3.164", "H 0.238 -1.307 2.431", "H 0.281 -2.746 1.848", "H -0.647 0.617 3.403", "H 1.989 -1.370 1.164", "H -0.012 0.789 1.993", "H 0.942 1.937 0.199", "H 2.577 -1.220 -0.268", "H 1.770 0.742 0.758"], "saddle 1": ["Si -0.392 0.763 -1.740", "Si 1.497 0.340 -0.411", "Si -0.430 2.839 1.066", "O -1.440 -2.113 0.648", "O -1.299 -0.136 2.032", "O 2.351 -0.968 -1.079", "O 0.791 -3.118 -0.296", "H -0.593 2.209 -2.012", "H -1.638 0.193 -1.169", "H -0.186 0.103 -3.067", "H 2.400 1.517 -0.351", "H 1.234 -0.182 0.943", "H 0.628 3.648 0.339", "H -0.339 3.526 2.422", "H -1.662 3.554 0.533", "H -2.007 -1.909 -0.115", "H -0.568 -2.466 0.274", "H -0.926 0.721 1.589", "H 0.599 -3.727 -1.027", "H -0.716 -0.318 2.790", "H 2.606 -0.924 -2.014", "H 1.412 -2.448 -0.669", "H -1.322 -1.104 1.315"], "the products' complex": ["Si 1.866 1.661 1.697", "Si 2.290 0.786 -0.449", "Si -1.951 1.419 0.226", "O 0.360 -2.176 1.002", "O -1.909 -2.540 -0.481", "O -0.898 -0.860 -2.414", "O 1.296 -0.489 -0.820", "H 2.997 2.538 2.108", "H 1.739 0.560 2.688", "H 0.618 2.468 1.733", "H 3.718 0.363 -0.514", "H 2.074 1.814 -1.497", "H -2.414 2.520 1.107", "H -3.115 0.845 -0.493", "H -0.974 1.953 -0.752", "H 0.155 -1.695 1.818", "H -0.517 -2.341 0.570", "H -1.637 -1.940 -1.220", "H -2.708 -2.137 -0.110", "H -0.054 -0.665 -1.941", "H -0.634 -1.340 -3.214", "H 1.007 -1.116 -0.094", "H -1.309 0.370 1.051"], "saddle 2": ["Si -0.733 0.655 -1.818", "Si 1.408 0.184 -0.970", "Si -0.131 2.994 0.877", "O 0.626 -3.226 0.059", "O -0.764 0.077 2.263", "O 1.867 -1.357 -1.495", "O -1.347 -2.015 1.079", "H -0.972 2.102 -2.041", "H -1.813 0.094 -0.967", "H -0.826 -0.018 -3.149", "H 2.400 1.179 -1.453", "H 1.505 0.050 0.496", "H 1.010 3.285 -0.092", "H 0.338 3.920 1.997", "H -1.158 3.930 0.255", "H 1.257 -3.522 0.734", "H -0.513 -2.488 0.668", "H -1.469 0.293 2.896", "H -1.086 -1.082 1.553", "H -0.603 0.941 1.737", "H 1.834 -1.551 -2.446", "H -1.967 -1.823 0.354", "H 1.137 -2.622 -0.537"], "intermediate 1": ["Si 0.763 -1.079 -1.955", "Si 0.349 1.235 -1.887", "Si 2.505 0.610 1.492", "O -0.594 -1.164 2.330", "O -1.831 0.648 0.997", "O 0.112 1.742 -0.307", "O -3.175 -0.570 -0.843", "H 2.088 -1.420 -1.376", "H 0.727 -1.572 -3.359", "H -0.286 -1.799 -1.182", "H -0.905 1.557 -2.613", "H 1.467 1.993 -2.508", "H 3.791 0.093 0.866", "H 2.088 -0.708 2.157", "H 3.106 1.256 2.732", "H -1.360 -0.071 1.561", "H 0.367 -0.980 2.259", "H -2.388 0.164 0.289", "H 0.911 1.476 0.315", "H -1.089 1.139 0.490", "H -3.182 -0.026 -1.648", "H -0.783 -1.158 3.282", "H -2.679 -1.368 -1.091"], "saddle 3": ["Si 2.064 -0.100 -2.475", "Si 0.036 0.980 -1.964", "Si 2.252 0.433 1.460", "O -0.874 -0.978 2.893", "O -2.062 0.339 1.003", "O -0.135 1.236 -0.333", "O -3.223 -1.326 -0.621", "H 3.249 0.714 -2.099", "H 2.112 -0.320 -3.949", "H 2.164 -1.426 -1.812", "H -1.096 0.139 -2.444", "H -0.034 2.274 -2.699", "H 3.381 -0.418 0.920", "H 1.846 -0.443 2.642", "H 3.045 1.481 2.213", "H -1.628 -0.185 1.763", "H -1.113 -0.679 3.786", "H -2.550 -0.319 0.400", "H 0.763 0.973 0.312", "H -1.278 0.742 0.433", "H -2.828 -1.172 -1.496", "H 0.081 -0.787 2.811", "H -4.172 -1.159 -0.743"]}, "run_times": ["search by a learned potential (OrbMol-v2) plus a model of solvation, 3 runs (11 to 23 atoms): 46 to 1,475 s each on 16 vCPUs (AMD EPYC).", "convergence of saddles, with the descents to their ends, by B3LYP-D4 in C-PCM water, in PySCF, 6 runs (23 atoms): 247 to 1,563 s each on 8 vCPUs (AMD EPYC).", "relaxation of the lowest candidates by B3LYP-D4 in C-PCM water, in PySCF, 4 runs (23 atoms): 136 to 349 s each on 8 vCPUs (AMD EPYC, Intel Xeon).", "vibrations by B3LYP-D4 in C-PCM water, in PySCF, 6 runs (23 atoms): 318 to 633 s each on 16 vCPUs (AMD EPYC, Intel Xeon).", "relaxation of the lowest candidates by B3LYP-D4 in C-PCM water, in PySCF, 5 runs (3 to 12 atoms): 15 to 133 s each on 4 vCPUs (AMD EPYC).", "vibrations by B3LYP-D4 in C-PCM water, in PySCF, 5 runs (3 to 12 atoms): 7 to 235 s each on 4 vCPUs (AMD EPYC, Intel Xeon).", "search by a learned potential (OrbMol-v2) plus a model of solvation, 3 runs (3 to 9 atoms): 10 to 26 s each on 4 vCPUs (AMD EPYC).", "def2-TZVPD single points in PySCF, in four functionals in SMD water, and in ωB97M-V also in C-PCM and a vacuum, 11 runs (3 to 23 atoms): 18 to 443 s each on 4 vCPUs (AMD EPYC)."]}